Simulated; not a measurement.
{"formula": "Y4ScTe5", "space_group": "I4/mmm", "property": "orbital make-up of the electronic states", "method": {"name": "r²SCAN+rVV10, with Löwdin's projections of the states", "program": "our DFT code", "known_error": "In our tests on 61 crystals, our DFT code and VASP agreed within 0.05 eV on a centre and 1 point on a share nine times in ten, but another choice of orbitals often changes a share by 10 to 60% of itself, and typically moves a centre by 0.1 eV, or by 0.3 for an early metal's d and 0.7 for a metal's p."}, "notes": ["Our DFT code projects the states on free atoms' orbitals, made orthogonal by Löwdin's method, and our own script averages over energy, so counts and shares are approximate.", "A shell's centre is the mean energy of the middle 80% of its filled states, over all its element's atoms, and its marks are the means around their 10% and 90% points. Its count includes its share of the bonds, so a formally empty shell has one too.", "Energies are from the Fermi level, and states are counted down to −17 eV. A shell may have gaps between its marks, so its centre is a mean and needn't be a level. Weight in a distant band can pull a mark far out, and the centre too.", "Densities of states are of both spins, and are converged to about 5%, except beside narrow peaks and in dips. Those at the Fermi level are averaged over about 0.1 eV, so beside a steep edge they take in its tail.", "The rest of the states lies in shells that aren't named, such as most elements' outer s, or in no orbital, as between the atoms. Most metals' empty p shells aren't projected on, so their neighbours' counts and shares take in part of that weight.", "The d shells of Y and Sc are wide enough to take in part of the neighbours' states, so their weight in the filled states and at the Fermi level can be too high.", "These states are calculated without spin–orbit coupling, which would split Te 5p."], "structure": {"cell": {"a": 4.246, "c": 31.292}, "sites": [["Y", "4e", 0, 0, 0.1878], ["Y", "4e", 0, 0, 0.3928], ["Sc", "2a", 0, 0, 0], ["Te", "2b", 0, 0, 0.5], ["Te", "4e", 0, 0, 0.0912], ["Te", "4e", 0, 0, 0.293]], "relaxed_in": "r²SCAN+rVV10", "starting_structure": "a calculated one from the Alexandria database"}, "values": {"filled_shells": {"Y 4d": {"electrons_per_atom": 2.3, "centre_eV": null, "lower_mark_eV": null, "upper_mark_eV": -0.3}, "Sc 3d": {"electrons_per_atom": 1.9, "centre_eV": -2.99, "lower_mark_eV": null, "upper_mark_eV": -0.2}, "Te 5s": {"electrons_per_atom": 1.6, "centre_eV": -12.75, "lower_mark_eV": -13.2, "upper_mark_eV": -12.1}, "Te 5p": {"electrons_per_atom": 4.5, "centre_eV": -4.43, "lower_mark_eV": -5.8, "upper_mark_eV": -3.2}}, "states_at_the_fermi_level_per_eV_per_atom": 0.46, "mean_states_per_eV_per_atom_in_ranges_from_the_fermi_level": {"−1.5 to 0 eV": 0.33, "−0.3 to 0 eV": 0.43, "0 to 0.3 eV": 0.63, "0 to 1.5 eV": 1.06}, "shares_at_the_fermi_level_percent": {"Y 4d": 60, "Sc 3d": 22, "Te 5p": 8, "Te 5s": 1, "the rest": 9}, "states_at_the_fermi_level_per_eV_per_atom_of_its_element": {"Y 4d": 0.69, "Sc 3d": 1.0, "Te 5s": 0.007, "Te 5p": 0.073}}, "ground_state": {"method": "r²SCAN+rVV10", "program": "our DFT code", "energy_above_hull_meV_per_atom": 46, "magnetic_order": "none"}, "notes_on_the_results": {"notes": ["Part of Y 4d lies far down, among the s bands, which pull its lower mark down to −8.9 eV, and can pull its centre too, which comes out at −3.10 eV, so neither is given as a value.", "Part of Sc 3d lies far down, among the s bands, which pull its lower mark down to −7.5 eV, so that isn't given as a value.", "Within 1.5 eV of the Fermi level the density of states, per eV and atom and averaged over about 0.1 eV, is highest (1.32) at +0.55 eV. Within 1.5 eV of the Fermi level it is lowest (0.093) at the lower end of that range."]}, "run_times": {"this_property": ["Our DFT code, r²SCAN+rVV10 single point with density of states (10 atoms, 9×9×9 k-mesh, 16×16×16 k-mesh for the density of states): 46 s on 16 vCPUs (AMD EPYC)."]}}